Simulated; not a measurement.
{"formula": "Tl3Zn2NiF9", "space_group": "P-3m1", "property": "refractive index and optical absorption", "method": {"name": "r²SCAN+U by independent particles, moved to HSE06's gap, without excitons, local fields, phonons or spin–orbit coupling", "program": "dft", "known_error": "We have no test on magnets, and in our tests on 54 other crystals with direct gaps over 1.2 eV, it missed the refractive index measured below the gap by 3% on average."}, "notes": ["In a magnet one shift for all transitions is crude, and those within an ion's own shell, which colour many such crystals, are missing. If p, d or f levels of Tl form a band edge, spin–orbit coupling mixes them, which can brighten a weak or forbidden transition, though not one that parity forbids.", "Spin–orbit coupling, which is left out, narrows the band gap by an estimated 0.06 eV, and may move the onsets by as much.", "The onsets share the error of HSE06's gap. In our tests on 44 magnetic insulators of 3d metals, HSE06 missed the measured gap, mostly an edge of absorption, by 0.7 eV on average, and was usually too wide.", "The remaining notes are on the crystal's structure and ground state.", "In our tests on five chlorides and bromides, the gap in r²SCAN with a U was up to 1.5 eV too narrow. We have tested no fluoride, whose gap may be several eV too narrow.", "r²SCAN+U can choose the wrong magnetic order, or give one to a crystal that really has none."], "caution": "Some of these results are doubtful; see the notes after them.", "values": {"refractive_index_at_long_wavelengths": 1.83, "electronic_permittivity": 3.33, "refractive_index_at_589_nm": 1.86, "birefringence_at_long_wavelengths": 0.0, "birefringence_at_589_nm": 0.001, "abbe_number": 34, "onset_of_direct_absorption_at_1_per_μm_eV": 4.85, "onset_above_band_gap_eV": 0.13, "onset_of_direct_absorption_at_10_per_μm_eV": 5.69, "direct_absorption_at_589_nm_per_μm": 0, "efficiency_of_an_ideal_solar_cell_0.5_μm_thick_by_direct_absorption_percent": 0.0}, "structure": {"cell": {"a": 5.813, "c": 7.12}, "sites": [["Tl", "1a", 0, 0, 0], ["Tl", "2d", "1/3", "2/3", 0.334], ["Zn", "2d", "1/3", "2/3", 0.8325], ["Ni", "1b", 0, 0, 0.5], ["F", "3e", 0.5, 0, 0], ["F", "6i", 0.1659, 0.8341, 0.6655]], "relaxed_in": "r²SCAN+U (U = 2.4 eV on Ni)", "starting_structure": "a calculated one from the Alexandria database"}, "ground_state": {"method": "r²SCAN+U", "program": "dft", "energy_above_hull_meV_per_atom": 1, "magnetic_order": "antiferromagnetic"}, "notes_on_the_results": {"notes": ["Every transition is moved up by 0.82 eV, which makes the least direct gap 4.72 eV, as in HSE06. That is also its band gap.", "The transition across r²SCAN+U's least direct gap is forbidden or nearly so: its Kane energy 2|p|²/m is under 0.01 eV. The first transition at that point whose mean Kane energy is 1 eV or more lies 0.14 eV higher.", "The polarisations' onsets lie close together: their spread, from where one reaches 1 per μm to where all do, is 0.03 eV.", "Up to 12 eV, the mean ε₂, smoothed by 0.1 eV, has peaks of 0.65 at 5.0 eV, 4.1 at 6.8 eV, 3.6 at 8.2 eV and 6.8 at 9.3 eV.", "The order of its spins splits polarisations that the given structure makes alike, so the spread of the onsets is unsure, and the birefringence may owe something to that order."]}, "run_times": {"this_property": ["HSE06 single point with band energies (30 atoms, 16 k-points, bands at 4 k-points, spin-polarised): 56 s on 16 vCPUs (AMD EPYC).", "r²SCAN+U single point with independent-particle optics (30 atoms, 144 k-points, 244 bands, k·p interpolation between the k-points, spin-polarised): 1.9 min on 16 vCPUs (AMD EPYC).", "r²SCAN+U single point with independent-particle optics (30 atoms, 144 k-points, 1 k-point for the optics, 62 empty bands, spin-polarised): 57 s on 16 vCPUs (AMD EPYC).", "Together these used 61 vCPU-minutes."]}}